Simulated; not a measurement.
{"formula": "Ca3BN3", "space_group": "P6_3/m", "property": "effective masses", "method": {"name": "r²SCAN without spin–orbit coupling or phonons, as the bare bands' conductivity masses, averaged over each edge's carriers at 300 K", "program": "The DFT code and BoltzTraP2 26.3.1", "known_error": "We have no test on bands as narrow as its holes', whose masses depend strongly on the functional, and whose real carriers often hop as small polarons, while in our tests the electrons' masses of 12 semiconductors were 8% off HSE06's."}, "notes": ["A carrier's mass is the harmonic mean over directions.", "The distance to the next band is the least at one k-point, among the states within 0.1 eV of the edge.", "The remaining notes are on the crystal's structure and ground state.", "The gap in r²SCAN is typically 20 to 30% too narrow, by our tests."], "caution": "The crystal's structure or ground state is in some doubt; see the notes after the results.", "values": {"electron_mass_mₑ": 0.43, "electron_masses_by_direction_mₑ": {"in the ab plane": 0.35, "along c": 0.78}, "electron_density_of_states_mass_mₑ": 0.44, "effective_density_of_conduction_states_at_300_K_per_cm3": 7.2e+18, "conduction_bottom_at": "Γ", "distance_to_the_next_conduction_band_eV": 1.01, "hole_mass_mₑ": 3.0, "hole_masses_by_direction_mₑ": {"in the ab plane": 3.2, "along c": 2.7}, "hole_density_of_states_mass_mₑ": 3.1, "effective_density_of_valence_states_at_300_K_per_cm3": 1.4e+20, "valence_top_at": "Γ", "distance_to_the_next_valence_band_eV": 0.15}, "structure": {"cell": {"a": 6.781, "c": 4.948}, "sites": [["Ca", "6h", 0.3658, 0.0769, 0.25], ["B", "2c", "1/3", "2/3", 0.25], ["N", "6h", 0.1216, 0.6915, 0.25]], "relaxed_in": "r²SCAN", "starting_structure": "a calculated one from the Alexandria database"}, "ground_state": {"method": "r²SCAN", "program": "dft", "energy_above_hull_meV_per_atom": 78, "magnetic_order": "none"}, "notes_on_the_results": {"notes": ["The remaining notes are on the crystal's structure and ground state.", "The crystal lies 78 meV per atom above another structure of this formula, a measured one (COD 1511018) in space group P4/mmm."]}, "run_times": {"this_property": ["r²SCAN single point with band energies, 2 runs (14 atoms, 80 k-points): 9 s (bands at 40 k-points) and 10 s (bands at 39 k-points) on 4 vCPUs (AMD EPYC).", "r²SCAN single point with band energies, 3 runs (14 atoms, 80 k-points): from 7 s to 11 s (both of those: bands at 320 k-points) on 16 vCPUs (AMD EPYC), summing to 26 s.", "BoltzTraP2, band interpolation and Boltzmann transport (14 atoms, 7 bands, 138 irreducible k-points): 13 s on 4 vCPUs (Intel Xeon).", "Together these used 9.1 vCPU-minutes."]}}